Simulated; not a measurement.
{"formula": "Y2Mn5Co12", "space_group": "R-3m", "property": "Bader charges", "method": {"name": "r²SCAN, with Bader's analysis of the density", "program": "our DFT code", "known_error": "In our tests on over 100 crystals, our DFT code's and VASP's mean charges of an element differed by 0.01 e in the median, and by about 0.3 e at most, in perchlorates, where our DFT code's match a calculation with all the electrons."}, "notes": ["Sites are numbered by element in the order of the structure's list, and are given only where an element's atoms differ by 0.05 e or more.", "A Bader charge is not an oxidation state: in a salt it's usually smaller, and in an alloy it also counts how the atoms share the space.", "Our own script averages the atoms' charges, and gives any maximum of the density on a bond between two like atoms of a non-metal or metalloid to those atoms.", "Electrons between the atoms, as in an electride, count as an atom's unless the density has a maximum there.", "The remaining notes are on the crystal's structure and ground state.", "r²SCAN puts the magnetic metals Cr, Fe and Co too low in energy beside many of their compounds, so one that has been made can seem unstable, most of all where that element is among its competing phases.", "r²SCAN can give a metal moments that are too large, or that the real one lacks, and can choose the wrong order."], "values": {"mean_charges_e": {"Y": 1.71, "Mn": 0.26, "Co": -0.39}, "charges_of_unlike_sites_e": {"Mn1": 0.37, "Mn2": 0.19, "Co1": -0.33, "Co2": -0.45}, "mean_basin_volumes_Å3": {"Y": 14.6, "Mn": 11.8, "Co": 14.0}}, "structure": {"cell": {"a": 8.464, "c": 12.39}, "sites": [["Y", "6c", 0, 0, 0.3419], ["Mn", "6c", 0, 0, 0.1001], ["Mn", "9d", 0.5, 0, 0.5], ["Co", "18f", 0.2879, 0, 0], ["Co", "18h", 0.1696, 0.8304, 0.1723]], "relaxed_in": "r²SCAN", "starting_structure": "a calculated one from the Materials Project"}, "ground_state": {"method": "r²SCAN", "program": "our DFT code", "energy_above_hull_meV_per_atom": 110, "magnetic_order": "ferromagnetic"}, "run_times": {"this_property": ["Our DFT code, r²SCAN single point with Bader charges (19 atoms, 400 k-points, spin-polarised): 82 s on 16 vCPUs (AMD EPYC)."]}}